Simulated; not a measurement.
{"formula": "AgCuF3", "space_group": "P4/mbm", "property": "relaxed structure and formation energy", "method": {"name": "r²SCAN", "program": "dft", "known_error": "On oxides and halides in our tests, it missed measured formation enthalpies by 0.07 eV per atom and volumes by 1% on average. Its competing phases and elements may have used any of our builds. Put on one zero, their energies agreed within 0.13 meV per atom in nine of ten, but about one magnetic run in fifty ended in another state."}, "notes": ["A learned potential took the relaxation's first steps, and DFT finished it. No distortion of lower symmetry was looked for, except any that an order of spins or orbitals brings, so the crystal may be unstable against one.", "The hull is built from a list of measured and predicted phases of these elements, in the same method. Most of those were relaxed by a learned potential and then loosely by DFT, which in a few left the potential's cell as it was.", "In our tests the cohesive energies of 22 transition metals missed by 0.4 eV per atom on average, and a compound carries its elements' errors in proportion.", "The states at the Fermi level are averaged over about 0.1 eV.", "A label such as F1 counts that element's sites, in the structure's order.", "The formation energy is relative to fcc Ag, fcc Cu and F₂ molecules.", "Without a U, r²SCAN can turn an insulating oxide or halide with moments into a metal.", "r²SCAN can give a metal moments that are too large, or that the real one lacks, and can choose the wrong order."], "caution": "Some of these results are doubtful; see the notes after them.", "values": {"formation_energy_eV_per_atom": -1.552, "energy_above_hull_meV_per_atom": 26, "cohesive_energy_eV_per_atom": 3.43, "band_gap_eV": 0.0, "states_at_fermi_level_per_eV_per_atom": 0.21, "unenhanced_sommerfeld_coefficient_mJ_per_K2_per_mol_of_atoms": 0.5, "density_g_per_cm3": 6.26, "volume_Å3_per_atom": 12.11, "magnetic_order": "ferromagnetic", "kind_of_order_is_decided_in_this_method": true, "net_moment_μB_per_formula_unit": 1.0, "dimensions_of_bonding": 3, "is_polar": false, "nearest_neighbours_Å": {"Cu–F": 2.0, "Ag–F": 2.5}, "neighbours": {"Ag": "8 F (4 at 2.50 and 4 at 2.75 Å) [distorted AgF₈ cube; 4 more F at 3.12 Å]", "Cu": "6 F at 2.00 Å [CuF₆ octahedron]", "F1": "2 Cu at 2.00 Å (180° apart) and 4 Ag at 2.75 Å", "F2": "2 Cu at 2.00 Å (154° apart) and 2 Ag at 2.50 Å"}, "shortest_distances_of_other_pairs_Å": {"Ag–Cu": 3.4, "Ag–Ag": 3.89, "Cu–Cu": 3.89}, "lowest_mixture_of_other_formulas": [{"formula": "Ag2CuF4", "space_group": "P2_1/c", "share_of_atoms": 0.7, "formation_energy_eV_per_atom": -1.465, "structure_is_from": "our own calculations"}, {"formula": "CuF2", "space_group": "P2_1/c", "share_of_atoms": 0.3, "formation_energy_eV_per_atom": -1.833, "structure_is_from": "the Materials Project"}], "energy_above_that_mixture_meV_per_atom": 23}, "structure": {"cell": {"a": 5.5, "c": 4.004}, "sites": [["Ag", "2c", 0, 0.5, 0.5], ["Cu", "2a", 0, 0, 0], ["F", "2b", 0, 0, 0.5], ["F", "4g", 0.192, 0.692, 0]], "relaxed_in": "r²SCAN", "before_relaxation": {"source": "a calculated one from the Alexandria database", "space_group": "P4/mbm", "cell": {"a": 5.613, "c": 4.052}, "sites": [["Ag", "2c", 0, 0.5, 0.5], ["Cu", "2a", 0, 0, 0], ["F", "2b", 0, 0, 0.5], ["F", "4g", 0.1914, 0.6914, 0]]}}, "notes_on_the_results": {"notes": ["Through its 8 F, Ag shares edges with 6 Ag and 8 Cu, and corners with 4 Ag. Through its 6 F, Cu shares edges with 8 Ag, and corners with 6 Cu (Cu–F–Cu 154 to 180°).", "The crystal lies 26 meV per atom above another structure of this formula, one from the Materials Project in space group P-1. That structure has a formation energy of −1.578 eV per atom and 12.4 Å³ per atom, and is listed with 20 atoms in its primitive cell. On its own mesh of k-points, that structure's gap is 1.3 eV in r²SCAN (a full calculation may find another magnetic order, and a gap that differs by about 1 eV). The Materials Project or the COD lists a sample in that space group.", "The Cu ions lie on a symmetry axis and, by a rough count from the net moment, may have their d level partly filled, and no run started from a Jahn–Teller distortion that alternates from ion to ion. So r²SCAN could have missed a gap that needs such a distortion, or an order of the orbitals or charges.", "Its electrons could fill whole bands, but these overlap the next by at least 1.03 eV."]}, "run_times": {"relaxation_and_ground_state": ["The learned potential PET-MAD, first guess at the structure, which DFT may not use (10 atoms): 15 s on 4 vCPUs (AMD EPYC).", "r²SCAN single point, 12 runs: from 7 s (10 atoms, 144 k-points, light settings) to 23 s (20 atoms, 72 k-points, spin-polarised, light settings) on 4 vCPUs, summing to 2.9 min.", "r²SCAN single point, 2 runs (spin-polarised, light settings): 18 s (20 atoms, 72 k-points) and 24 s (40 atoms, 40 k-points) on 16 vCPUs.", "r²SCAN relaxation, 7 runs (spin-polarised): from 15 s (20 atoms, 160 k-points, 2 steps) to 2.2 min (40 atoms, 192 k-points, 4 steps) on 16 vCPUs, summing to 5.1 min.", "r²SCAN single point with band energies, 3 runs (10 atoms, 768 k-points, spin-polarised): from 10 s (bands at 23 k-points) to 13 s (bands at 10 k-points) on 16 vCPUs (AMD EPYC), summing to 35 s.", "Together these used 1.9 vCPU-hours."]}}